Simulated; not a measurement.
{"formula": "RbPaN2", "space_group": "R-3m", "property": "effective masses", "method": {"name": "r²SCAN without spin–orbit coupling or phonons, as the bare bands' conductivity masses, averaged over each edge's carriers at 300 K", "program": "The DFT code and BoltzTraP2 26.3.1", "known_error": "We have no test on f bands, whose masses depend strongly on the functional."}, "notes": ["A carrier's mass is the harmonic mean over directions.", "The distance to the next band is the least at one k-point, among the states within 0.1 eV of the edge.", "In reality an actinide's 5f bands are much changed by spin–orbit coupling and by correlation, which are left out, so the figures for any edge that is made of them are only a rough guide.", "Coordinates of k are in the reciprocal axes of the conventional cell.", "The remaining notes are on the crystal's structure and ground state.", "Few compounds of Pa have been made, so a missing competing phase is likelier than usual.", "The gap in r²SCAN is typically 20 to 30% too narrow, by our tests.", "With spin–orbit coupling a gap in r²SCAN is usually too narrow, so it needn't be nearer the real one than the gap without."], "values": {"electron_mass_mₑ": 1.6, "electron_masses_by_direction_mₑ": {"in the ab plane": 1.9, "along c": 1.2}, "electron_density_of_states_mass_mₑ": 1.6, "effective_density_of_conduction_states_at_300_K_per_cm3": 5.1e+19, "conduction_bottom_at": "zone-boundary point k = (0, 0, 1.5)", "distance_to_the_next_conduction_band_eV": 1.08, "hole_mass_mₑ": 0.93, "hole_masses_by_direction_mₑ": {"in the ab plane": 0.73, "along c": 2.1}, "hole_density_of_states_mass_mₑ": 2.9, "effective_density_of_valence_states_at_300_K_per_cm3": 1.2e+20, "valence_top_at": "zone-boundary point k = (0, 0.5, 1)", "distance_to_the_next_valence_band_eV": 0.1}, "structure": {"cell": {"a": 3.608, "c": 20.133}, "sites": [["Rb", "3a", 0, 0, 0], ["Pa", "3b", 0, 0, 0.5], ["N", "6c", 0, 0, 0.2176]], "relaxed_in": "r²SCAN", "starting_structure": "a calculated one from the Alexandria database"}, "ground_state": {"method": "r²SCAN", "program": "dft", "energy_above_hull_meV_per_atom": 0, "magnetic_order": "none"}, "run_times": {"this_property": ["r²SCAN single point with band energies, 6 runs (4 atoms, 196 k-points): from 5 s (bands at 80 k-points) to 8 s (bands at 320 k-points) on 4 vCPUs, summing to 43 s.", "BoltzTraP2, band interpolation and Boltzmann transport (4 atoms, 3 bands, 646 irreducible k-points): 66 s on 4 vCPUs (AMD EPYC).", "Together these used 7.3 vCPU-minutes."]}}